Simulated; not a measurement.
{"formula": "Ti17Al12", "space_group": "I-43m", "property": "magnetic ground state among collinear orders", "method": {"name": "r²SCAN", "program": "dft", "known_error": "On metals with no moment on V to Ni or in an f shell in our tests, it told rightly whether a magnet has a net moment or is an antiferromagnet in 4 of 7, gave moments to 7 of 18 that have no magnetic order, and made weak magnets' moments several times too large. Its competing phases and elements may have used any of our builds. Put on one zero, their energies agreed within 0.13 meV per atom in nine of ten, but about one magnetic run in fifty ended in another state."}, "notes": ["The moments are spins alone, and a site's is that within a sphere whose radius is about 0.4 of its atom's shortest bond.", "A label such as Ti1 counts that element's sites, in the structure's order.", "r²SCAN can give a metal moments that are too large, or that the real one lacks, and can choose the wrong order."], "caution": "Some of these results are doubtful; see the notes after them.", "structure": {"cell": {"a": 9.875}, "sites": [["Ti", "2a", 0, 0, 0], ["Ti", "8c", 0.1772, 0.1772, 0.1772], ["Ti", "24g", 0.1375, 0.1375, 0.4534], ["Al", "24g", 0.0919, 0.0919, 0.7175]], "relaxed_in": "r²SCAN", "starting_structure": "a calculated one from the Open Quantum Materials Database"}, "values": {"magnetic_order": "antiferromagnetic", "kind_of_order_is_decided_in_this_method": true, "net_moment_μB_per_formula_unit": 0.0, "site_moments_μB": {"Ti1": [0.98, -0.98], "Ti2": [1.11, -1.11], "Ti3": [0.51, -0.51]}, "list_of_orders": [{"order": "the ground state's order (spins opposed in none of the Ti3–Ti3 pairs at 2.87 Å and all at 3.01 Å)", "energy_meV_per_magnetic_atom": -55}, {"order": "spins opposed in 1/3 of the Ti3–Ti3 pairs at 2.87 Å and all at 3.01 Å (0.3 to 1.2 μB on only 76% of the Ti)", "energy_meV_per_magnetic_atom": -31}, {"order": "spins opposed in half of the Ti3–Ti3 pairs at 2.87 Å and half at 3.01 Å (0.2 to 1.1 μB on Ti)", "energy_meV_per_magnetic_atom": -8.2}, {"order": "parallel spins (0.2 to 1.1 μB on Ti)", "energy_meV_per_magnetic_atom": 0}]}, "ground_state": {"method": "r²SCAN", "program": "dft", "energy_above_hull_meV_per_atom": 23}, "notes_on_the_results": {"notes": ["By their coarse meshes of k-points, the list's energies can be several meV off.", "Spins are parallel out to 4.95 Å, and opposed in all of the Ti2–Ti2 pairs at 5.34 Å and in all of the Ti1–Ti2 pairs at 5.52 Å. That leaves out the Ti atoms with smaller moments. The spins form (100) layers 1.4 to 1.8 Å apart, three up and three down.", "This is the lowest state found from 11 collinear starts. The list's distances and energies, per magnetic atom, are from rougher runs with fewer k-points, on the structure relaxed from parallel spins. With the two compared states relaxed and with the full k-points, this state lies 57 meV per magnetic atom below parallel spins. The list leaves out further states, from +4.1 up. The atoms that count as magnetic here are 29% of the Ti."]}}